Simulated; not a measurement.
{"formula": "Cu2GeS3", "space_group": "Cc", "property": "point defect", "of": {"defect": "Cu vacancy", "site": ["Cu", "4a", 0, 0.0848, 0]}, "method": {"name": "HSE06 supercell at one k-point, with the atoms held where r²SCAN left them after a search in PBEsol, and corrected for its size", "program": "VASP 6.6.1, with our DFT code for the band gap and the permittivities, and pydefect 0.10.1 for the correction", "known_error": "This sort of defect wasn't checked systematically, but donors' levels deeper than 0.1 eV were 0.3 eV from measured ones on average, and anion vacancies' 0.5 eV."}, "notes": ["A shallow level's depth isn't the hybrid's own, since the model takes its mass and permittivity from the study in r²SCAN.", "The remaining notes are on the crystal's structure and ground state.", "r²SCAN puts Cu's and Ag's filled d levels too high, so such a compound's gap is typically 0.6 to 1.1 eV too narrow, and can close."], "caution": "Some of these results are doubtful; see the notes after them.", "structure": {"cell": {"a": 6.423, "b": 11.211, "c": 6.443, "beta": 109.05}, "sites": [["Cu", "4a", 0, 0.0848, 0], ["Cu", "4a", 0.0043, 0.2521, 0.4993], ["Ge", "4a", 0.02, 0.4126, 0.0186], ["S", "4a", 0.3796, 0.0824, 0.1328], ["S", "4a", 0.3807, 0.2471, 0.6259], ["S", "4a", 0.384, 0.4155, 0.1243]], "relaxed_in": "r²SCAN", "starting_structure": "a calculated one from the Materials Project"}, "values": {"host_band_gap_eV": 1.19, "stable_charges": [0, -1], "transition_levels": [{"charges": "0/-1", "above_valence_band_eV": 0.06, "below_conduction_band_eV": 1.14, "kind": "shallow acceptor"}]}, "ground_state": {"method": "r²SCAN", "program": "our DFT code", "energy_above_hull_meV_per_atom": 9, "magnetic_order": "none"}, "notes_on_the_results": {"notes": ["Charges from +1 to −1 were calculated, in a supercell of 48 atoms whose images lie 9.8 Å apart. There, at one mean-value k-point, away from Γ, VASP relaxed seven defect structures with PBEsol, and then, with r²SCAN, the best at each charge that the defect held. A relaxation stops, often at its first step in the second functional, once it is predicted to gain under 4 meV more in the first or 8 meV in the second, and that gain is counted. One that runs out of steps may have up to 50 meV left. The size correction (after Kumagai and Oba) uses a static permittivity of 10.9 to 13.5 by axis, from our DFT code's perturbation theory with r²SCAN. That functional gives this crystal a direct gap of only 0.43 eV, so the permittivity is a rough one, from a coarse k-mesh that avoids the points of high symmetry. Of two sites it is on the one that is lowest at a charge of −1, by 0.02 eV in PBEsol. Its other charges were started only there, and on another site its levels may differ.", "VASP then ran HSE06 on two of the defect's structures and on the perfect cell, with the atoms held. Those are the states that were stable in r²SCAN or might become so, and the hybrid hasn't tested any other charge. The valence-band top is the perfect cell's highest level, moved by r²SCAN's step from its k-point to the true top, and the gap of 1.2 eV is HSE06's by our DFT code.", "As the Fermi level rises through the gap, the defect's charge goes from 0 to −1. (0/−1) is shallow: no deeper state of its hole was found, and a hydrogen-like model with a calculated band mass of 0.59 free-electron masses binds it by roughly 0.055 eV. No positive state was found to be stable in the gap.", "Counting from the valence-band top, the study from r²SCAN's energies, in the same gap, has (0/−1) shallow, about 0.055 eV from the valence-band top by a hydrogen-like model.", "At a charge of −1, its 4 nearest S (at first 2.28 to 2.31 Å away) move about 0.05 Å inwards.", "In HSE06 some of the charge is in a band at a charge of 0, so that state is left out.", "These further numbers aren't settled. A state at a charge of 0 isn't counted, since some of the charge is in a band. If it is counted, then by HSE06's own states, at 0 and −1, (0/−1) lies 0.18 eV above the valence-band top. The energy of so spread a hole depends on the cell. At its one k-point, the perfect crystal's highest filled level lies 0.07 eV below the valence-band top, and the hole gains up to 0.15 eV by exchange with itself."]}, "run_times": {"this_property": ["Our DFT code, r²SCAN single point (12 atoms, 36 k-points): 11 s on 4 vCPUs (AMD EPYC).", "Our DFT code, HSE06 single point with band energies (12 atoms, 80 k-points, bands at 3 k-points): 2.4 min on 16 vCPUs (AMD EPYC).", "Our DFT code, r²SCAN single point with band energies (12 atoms, 100 k-points, bands at 4 k-points): 19 s on 4 vCPUs (AMD EPYC).", "Our DFT code, r²SCAN DFPT permittivity and Born charges with their ground state (12 atoms, 36 k-points): 2.9 min on 16 vCPUs (AMD EPYC).", "Our DFT code, r²SCAN DFPT Γ-point phonons with their ground state (12 atoms, 36 k-points): 16 min on 16 vCPUs (AMD EPYC).", "pydefect, finite-size charge corrections, 7 runs: 2 to 3 s each on 4 vCPUs (AMD EPYC), summing to 19 s.", "Its runs, timed or not, include those on the perfect crystal, and the semilocal search for the defect's structures."]}}